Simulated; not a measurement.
{"formula": "CoPt6In", "space_group": "P4/mmm", "property": "magnetic moments under pressure", "method": {"name": "r²SCAN, from cells of slightly less and more volume with the shape and atoms relaxed, at 0 K", "program": "dft", "known_error": "In our tests of r²SCAN on three strongly magnetic metals, the net moment's fall with pressure was within 12% of the measured one in two of them, but three times too small in YFe₂, and in 29 crystals whose d ln m/d ln V was 1 or more, another meta-GGA found no magnetic order in half, and typically differed by a factor of two in the rest."}, "notes": ["The values leave out spin–orbit coupling.", "The remaining notes are on the crystal's structure and ground state.", "r²SCAN puts the magnetic metals Cr, Fe and Co too low in energy beside many of their compounds, so one that has been made can seem unstable, most of all where that element is among its competing phases.", "r²SCAN can give a metal moments that are too large, or that the real one lacks, and can choose the wrong order."], "values": {"log_moment_slope_with_log_volume": 0.6, "hydrostatic_bulk_modulus_GPa": 228}, "structure": {"cell": {"a": 3.938, "c": 7.923}, "sites": [["Co", "1a", 0, 0, 0], ["Pt", "1c", 0.5, 0.5, 0], ["Pt", "1d", 0.5, 0.5, 0.5], ["Pt", "4i", 0, 0.5, 0.2378], ["In", "1b", 0, 0, 0.5]], "relaxed_in": "r²SCAN", "starting_structure": "a calculated one from the Alexandria database"}, "ground_state": {"method": "r²SCAN", "program": "dft", "energy_above_hull_meV_per_atom": 13, "magnetic_order": "ferromagnetic"}, "notes_on_the_results": {"notes": ["With 2% less and more volume (steps of 0.02 in ln V), and the shape and atoms relaxed, in the same magnetic order, the pressure changes by +4.81 and −4.32 GPa, which is a bulk modulus of 228 GPa. Each 1% of volume changes a by 0.32% and c by 0.36%.", "The integral of the spin density's size, which is 0.48 μB per atom, changes by −1.19% when squeezed and by +1.23% when stretched, so d ln m/d ln V is 0.60. The net moment changes by −0.041 and +0.041 μB per formula unit."]}, "run_times": {"this_property": ["r²SCAN relaxation in a fixed cell, 7 runs (8 atoms, 810 k-points, spin-polarised): from 28 s to 43 s (both of those: 3 steps) on 16 vCPUs (Intel Xeon), summing to 4.0 min."]}}